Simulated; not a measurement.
{"formula": "PCl5", "space_group": "C2/m", "property": "refractive index and optical absorption", "method": {"name": "r²SCAN+rVV10 by independent particles, moved to HSE06's gap, without excitons, local fields, phonons or spin–orbit coupling", "program": "dft", "known_error": "In our tests on three crystals of molecules or rare-gas atoms the refractive index was 6 to 9% too high, partly because their relaxed cells are denser than the measured ones."}, "notes": ["The onsets rest on HSE06's gap, which is too narrow in such crystals, and leave out excitons, which lower a real edge and so take back much of that error, or reverse it. In our two tests, that gap lay 0.3 and 0.4 eV above the measured edge of absorption.", "The remaining notes are on the crystal's structure and ground state.", "In a crystal of molecules, the gap in r²SCAN+rVV10 was typically 35 to 45% narrower than by G₀W₀ in our tests."], "structure": {"cell": {"a": 14.754, "b": 8.207, "c": 8.745, "beta": 122.63}, "sites": [["P", "2a", 0, 0, 0], ["P", "4i", 0.2356, 0, 0.7182], ["Cl", "2d", 0, 0.5, 0.5], ["Cl", "4i", 0.1629, 0, 0.0626], ["Cl", "4i", 0.2943, 0, 0.5636], ["Cl", "4i", 0.3561, 0, 0.9722], ["Cl", "8j", 0.0425, 0.1855, 0.2019], ["Cl", "8j", 0.1472, 0.1954, 0.6661]], "relaxed_in": "r²SCAN+rVV10", "starting_structure": "a calculated one from the Materials Project"}, "values": {"refractive_index_at_long_wavelengths": 1.9, "electronic_permittivity": 3.61, "refractive_index_at_589_nm": 1.97, "refractive_index_at_589_nm_by_polarisation": {"at 11° from c": 1.9, "at 21° from a": 1.98, "along b": 2.03}, "birefringence_at_long_wavelengths": 0.098, "birefringence_at_589_nm": 0.137, "abbe_number": 15, "onset_of_direct_absorption_at_1_per_μm_eV": 3.19, "onset_above_band_gap_eV": 0.05, "onset_of_direct_absorption_at_10_per_μm_eV": 3.26, "direct_absorption_at_589_nm_per_μm": 0, "efficiency_of_an_ideal_solar_cell_0.5_μm_thick_by_direct_absorption_percent": 2.6}, "measured": ["Measured on PCl5 (tetragonal, P4/n): refractive index 1.708 (at 589 nm, greatest principal value).", "Measured on PCl5 (tetragonal, P4/n): refractive index 1.674 (single crystal, at 589 nm, in the basal plane).", "Measured on PCl5 (tetragonal, P4/n): refractive index 1.674 (at 589 nm, middle principal value)."], "ground_state": {"method": "r²SCAN+rVV10", "program": "dft", "energy_above_hull_meV_per_atom": 0, "magnetic_order": "none"}, "notes_on_the_results": {"notes": ["Every transition is moved up by 0.79 eV, which makes the least direct gap 3.19 eV, as in HSE06. The band gap in HSE06 is 3.14 eV, and without phonons nothing is absorbed between the two.", "The transition across r²SCAN+rVV10's least direct gap, at Γ, is weak: its Kane energy 2|p|²/m is 0.60 eV, as a mean over polarisations. The first transition at that point whose mean Kane energy is 1 eV or more lies 2.28 eV higher. But absorption is strong just above that gap, so the transition across the least direct gap doesn't describe the edge.", "Some polarisation reaches 1 per μm at 3.19 eV, and at 3.30 eV all of them do, a spread of 0.11 eV. The first polarisation lies along b and the last at 48° from a, 90° apart.", "Up to 10 eV, the mean ε₂, smoothed by 0.1 eV, has 6 peaks, of which the lowest in energy and the most prominent are 0.74 at 3.3 eV, 3.7 at 3.9 eV, 2.5 at 7.9 eV and 11 at 8.9 eV.", "Sunlight (AM1.5G) offers 1.2 mA/cm² above the band gap of 3.14 eV, of which a film 500 nm thick on a mirror, with no reflection at its front, absorbs 1.0. With only the radiative loss of a perfect absorber with that gap, a film's efficiency would be 2.6%."]}, "run_times": {"this_property": ["HSE06 single point with band energies (18 atoms, 3×3×3 k-mesh, bands at 6 k-points): 27 s on 16 vCPUs (AMD EPYC).", "r²SCAN+rVV10 single point with independent-particle optics (18 atoms, 48 k-points, 142 bands, k·p interpolation between the k-points): 27 s on 16 vCPUs (AMD EPYC).", "r²SCAN+rVV10 single point with independent-particle optics (18 atoms, 48 k-points, 1 k-point for the optics, 32 empty bands): 15 s on 16 vCPUs (AMD EPYC).", "Together these used 18 vCPU-minutes."]}}